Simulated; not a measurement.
{"series": "Cl atoms in place of O in amorphous In–Ga oxide (In:Ga = 3:1)", "what_changes": "the site, named by the metals about the O that was taken out", "about": "These values are gathered from the members' own records, and the series may have further members that aren't given here. A pair of members is compared in the methods that have both. The methods disagree on it if two put it in opposite orders, each by more than any stated margin, and it's otherwise too close to tell if one is within that margin. Signs are counted likewise. A percentage is null where the mean size is within the margin. Agreement between methods doesn't show that they're right.", "quantities": [{"quantity": "the level (+1/−1) from the conduction edge, in eV", "methods_and_checks": ["Plane-wave PAW DFT in our DFT code, in periodic amorphous cells of about 72 metal atoms that a learned potential quenched and r²SCAN relaxed. r²SCAN found the structures, and the hybrids are single points there. DD-PBE0 has 1/ε∞ of exact exchange, and HISS is a double range-separated hybrid. Each site is an O that was chosen at random, apart from its cell's others. \"HSE06, relaxed\" is no single point, but has each structure converged again in HSE06. At each charge DFT relaxed starting structures about the site. Where a first round of those gave a form of the wanted sort, with an even number of electrons, a learned potential proposed more. The lowest form of that sort was taken, which needn't be the lowest in the cell. Where hops were searched, it then settled, step by step, into any lower minimum that it reaches with its charge kept, either over less than 0.2 eV or, if that minimum is no hop away, by a way no higher than its lowest hop. The film wasn't annealed about it. At +1 it's the ion Cl⁻ at the chosen O's site, or within 2.5 Å of it. At −1, r²SCAN searched for a form that traps two further electrons on metals, of which one lies within 4.2 Å of that site or of the ion. Where there is none, or the level (+1/−1) lies over the conduction edge, it's a shallow donor as far as this search shows, and any such trap is at most metastable. Its starts had the ion at or beside its site, so that form and level are for an ion that has had no time to diffuse away. Parting into a neutral vacancy and a distant ion is often lower, and is estimated apart, where both were calculated. That adds the vacancy's formation energy to that of the added ion that is its cell's lowest in r²SCAN, with no interaction or barrier. Charge 0 wasn't searched, since all three traps of one electron that we tested gave it to the band in a larger cell. A formation energy has the Fermi level at the same method's conduction edge, counts Cl from ½Cl₂ and O from ½O₂ at rest, and has Kumagai and Oba's correction for a charge's images. A level (q/q′) is the Fermi level at which those charges' lowest forms tie. Unless they say otherwise, levels are counted from the same method's conduction edge in the perfect cell, with its atoms at rest, so a positive one is in the band. The valence edge is that cell's highest filled level, and a level under it means that the holes would rather be in the band. Two charges' forms may lie at different places, and what is calculated from both then includes the energy of that move. A site that has no such form, as one that traps nothing, has no value. At 30 sites of ten such defects in three compositions, r²SCAN's search was repeated with up to twice the starts and other random shakes. Of their 55 forms, 51 kept their energy within 0.05 eV. The other four differed by 0.3 to 0.5 eV (20 to 35% of r²SCAN's mean gap), two each way, so a search can miss a lower form. The two that fell were among the five traps beside F or Cl, so the level (+1/−1) may well be too high, there by 0.15 eV. In cells four times as large, relaxed again in r²SCAN at the lower cutoff and with no new search, 55 formation energies moved by 0.13 eV, and 39 levels by 0.12 (root mean squares; both about 9% of that gap). Those of charged added O, of two holes and of two trapped electrons moved by up to 0.5. At the same structures, 16 r²SCAN levels differed in VASP by 0.04 eV, and 47 formation energies by 0.08 (root mean squares; 3 and 6% of that gap). At 15 sites this defect's formation energy at +1 was higher there, by 0.13 eV (9%) on average, for a reason that we haven't traced. From each method's conduction edge, 27 two-electron levels of added O, and of N, F or Cl in an O's place, lay on average 0.60 eV higher in r²SCAN than in the RPA with G₀W₀'s edge, and 0.42 higher in HSE06 (20 and 14% of G₀W₀'s gap). DD-PBE0's and HISS's differed from the RPA's by 2 and 4% of it (root mean squares). No energy or level of this defect in an amorphous film was compared with a measurement, so those and their trends with composition are unchecked. In crystals, the enthalpies of making ZnCl₂, GaCl₃ and InCl₃ from their metals' oxides and Cl₂, with O₂ given off, were compared with measured ones, at 298 K and with r²SCAN's harmonic modes. HSE06's were 0.06 eV off for each Cl (a root mean square; 25% of these small enthalpies), within our bar of 0.2 eV, r²SCAN's 28%, DD-PBE0's 24% and HISS's 9%. HSE06's changes between metals were off by 12% of the measured changes, within our bar of 50%. None has dispersion, which would lower these open crystals, so errors may cancel there. HSE06's gap of amorphous InGaZnO₄ is 21% under measured ones, and DD-PBE0's and HISS's are 8 to 9% over."], "members": [{"member": "cell 1, site 102 (In2Ga2)", "note": "Its charges' forms lie 2.6 Å apart. A form of it settled lower while its hops were searched. One of its forms is shallow in r²SCAN.", "HSE06": 1.72, "HSE06, relaxed": 1.67}, {"member": "cell 2, site 76 (InGa2)", "note": "Its charges' forms lie 2.7 Å apart. One of its forms is shallow in r²SCAN.", "HSE06": 0.48, "HSE06, relaxed": 0.45}, {"member": "cell 3, site 142 (InGa2)", "note": "One of its forms is shallow in r²SCAN.", "HSE06": 0.74, "HSE06, relaxed": 0.7}, {"member": "cell 4, site 170 (In3)", "note": "r²SCAN found no trap at it."}, {"member": "cell 5, site 89 (In4)", "note": "A form of it settled lower while its hops were searched. One of its forms is shallow in r²SCAN.", "HSE06, relaxed": 1.12}, {"member": "cell 6, site 172 (In3Ga)", "note": "One of its forms is shallow in r²SCAN.", "HSE06, relaxed": 0.78}, {"member": "cell 7, site 149 (In2Ga2)", "r²SCAN": 0.62, "HSE06": 0.5, "HSE06, relaxed": 0.48}, {"member": "cell 8, site 91 (In3Ga)", "note": "r²SCAN found no trap at it."}]}, {"quantity": "the formation energy at charge +1, in eV"}, {"quantity": "the formation energy at charge −1, in eV"}, {"quantity": "the Fermi level at which the ion at charge +1 would take two electrons and part into a neutral vacancy and a distant ion, from the conduction edge, in eV", "methods_and_checks": ["Plane-wave PAW DFT in our DFT code, in periodic amorphous cells of about 72 metal atoms that a learned potential quenched and r²SCAN relaxed. r²SCAN found the structures, and the hybrids are single points there. DD-PBE0 has 1/ε∞ of exact exchange, and HISS is a double range-separated hybrid. Each site is an O that was chosen at random, apart from its cell's others. \"HSE06, relaxed\" is no single point, but has each structure converged again in HSE06. At each charge DFT relaxed starting structures about the site. Where a first round of those gave a form of the wanted sort, with an even number of electrons, a learned potential proposed more. The lowest form of that sort was taken, which needn't be the lowest in the cell. Where hops were searched, it then settled, step by step, into any lower minimum that it reaches with its charge kept, either over less than 0.2 eV or, if that minimum is no hop away, by a way no higher than its lowest hop. The film wasn't annealed about it. At +1 it's the ion Cl⁻ at the chosen O's site, or within 2.5 Å of it. At −1, r²SCAN searched for a form that traps two further electrons on metals, of which one lies within 4.2 Å of that site or of the ion. Where there is none, or the level (+1/−1) lies over the conduction edge, it's a shallow donor as far as this search shows, and any such trap is at most metastable. Its starts had the ion at or beside its site, so that form and level are for an ion that has had no time to diffuse away. Parting into a neutral vacancy and a distant ion is often lower, and is estimated apart, where both were calculated. That adds the vacancy's formation energy to that of the added ion that is its cell's lowest in r²SCAN, with no interaction or barrier. Charge 0 wasn't searched, since all three traps of one electron that we tested gave it to the band in a larger cell. A formation energy has the Fermi level at the same method's conduction edge, counts Cl from ½Cl₂ and O from ½O₂ at rest, and has Kumagai and Oba's correction for a charge's images. A level (q/q′) is the Fermi level at which those charges' lowest forms tie. Unless they say otherwise, levels are counted from the same method's conduction edge in the perfect cell, with its atoms at rest, so a positive one is in the band. The valence edge is that cell's highest filled level, and a level under it means that the holes would rather be in the band. Two charges' forms may lie at different places, and what is calculated from both then includes the energy of that move. A site that has no such form, as one that traps nothing, has no value. At 30 sites of ten such defects in three compositions, r²SCAN's search was repeated with up to twice the starts and other random shakes. Of their 55 forms, 51 kept their energy within 0.05 eV. The other four differed by 0.3 to 0.5 eV (20 to 35% of r²SCAN's mean gap), two each way, so a search can miss a lower form. The two that fell were among the five traps beside F or Cl, so the level (+1/−1) may well be too high, there by 0.15 eV. In cells four times as large, relaxed again in r²SCAN at the lower cutoff and with no new search, 55 formation energies moved by 0.13 eV, and 39 levels by 0.12 (root mean squares; both about 9% of that gap). Those of charged added O, of two holes and of two trapped electrons moved by up to 0.5. At the same structures, 16 r²SCAN levels differed in VASP by 0.04 eV, and 47 formation energies by 0.08 (root mean squares; 3 and 6% of that gap). At 15 sites this defect's formation energy at +1 was higher there, by 0.13 eV (9%) on average, for a reason that we haven't traced. From each method's conduction edge, 27 two-electron levels of added O, and of N, F or Cl in an O's place, lay on average 0.60 eV higher in r²SCAN than in the RPA with G₀W₀'s edge, and 0.42 higher in HSE06 (20 and 14% of G₀W₀'s gap). DD-PBE0's and HISS's differed from the RPA's by 2 and 4% of it (root mean squares). No energy or level of this defect in an amorphous film was compared with a measurement, so those and their trends with composition are unchecked. In crystals, the enthalpies of making ZnCl₂, GaCl₃ and InCl₃ from their metals' oxides and Cl₂, with O₂ given off, were compared with measured ones, at 298 K and with r²SCAN's harmonic modes. HSE06's were 0.06 eV off for each Cl (a root mean square; 25% of these small enthalpies), within our bar of 0.2 eV, r²SCAN's 28%, DD-PBE0's 24% and HISS's 9%. HSE06's changes between metals were off by 12% of the measured changes, within our bar of 50%. None has dispersion, which would lower these open crystals, so errors may cancel there. HSE06's gap of amorphous InGaZnO₄ is 21% under measured ones, and DD-PBE0's and HISS's are 8 to 9% over."], "members": [{"member": "cell 1, site 102 (In2Ga2)", "note": "A form of it settled lower while its hops were searched. The bare vacancy is shallow in r²SCAN.", "r²SCAN": 1.19, "HSE06": 1.11, "HSE06, relaxed": 1.06}, {"member": "cell 2, site 76 (InGa2)", "HSE06": 0.54, "HSE06, relaxed": 0.46}, {"member": "cell 3, site 142 (InGa2)", "r²SCAN": 0.93, "HSE06": 0.68}, {"member": "cell 4, site 170 (In3)", "note": "The bare vacancy is shallow in r²SCAN.", "r²SCAN": 1.17, "HSE06": 1.11}, {"member": "cell 5, site 89 (In4)", "note": "A form of it settled lower while its hops were searched."}, {"member": "cell 7, site 149 (In2Ga2)", "note": "The bare vacancy is shallow in r²SCAN.", "r²SCAN": 0.96, "HSE06": 0.99}]}, {"quantity": "the energy of filling the same site's vacancy from ½Cl₂, from charge 0 to +1, with electrons at the conduction edge, in eV"}, {"quantity": "the energy of filling the same site's vacancy from ½Cl₂, from charge +2 to +1, with electrons at the conduction edge, in eV"}, {"quantity": "the barrier of the lowest hop found at charge +1 (Cl moves to another place), in eV"}]}